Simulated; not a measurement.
{"formula": "Li3Cd2PtO6", "space_group": "C2/m", "property": "Bader charges", "method": {"name": "r²SCAN, with Bader's analysis of the density", "program": "our DFT code", "known_error": "In our tests on over 100 crystals, our DFT code's and VASP's mean charges of an element differed by 0.01 e in the median, and by about 0.3 e at most, in perchlorates, where our DFT code's match a calculation with all the electrons."}, "notes": ["A Bader charge is not an oxidation state: in a salt it's usually smaller, and in an alloy it also counts how the atoms share the space.", "Our own script averages the atoms' charges, and gives any maximum of the density on a bond between two like atoms of a non-metal or metalloid to those atoms.", "Electrons between the atoms, as in an electride, count as an atom's unless the density has a maximum there.", "The values leave out spin–orbit coupling.", "The remaining notes are on the crystal's structure and ground state.", "Without a U, r²SCAN can turn an insulating oxide or halide with moments into a metal.", "The magnetic orders were compared without spin–orbit coupling, which is strong on Pt, and can change which is lowest.", "r²SCAN can give a metal moments that are too large, or that the real one lacks, and can choose the wrong order."], "caution": "The crystal's structure or ground state is in some doubt; see the notes after the results.", "values": {"mean_charges_e": {"Li": 0.91, "Cd": 1.25, "Pt": 1.7, "O": -1.16}, "mean_basin_volumes_Å3": {"Li": 3.2, "Cd": 14.2, "Pt": 11.6, "O": 13.6}}, "structure": {"cell": {"a": 5.484, "b": 9.874, "c": 5.135, "beta": 109.12}, "sites": [["Li", "2a", 0, 0, 0], ["Li", "4g", 0, 0.3672, 0], ["Cd", "4h", 0, 0.1709, 0.5], ["Pt", "2d", 0, 0.5, 0.5], ["O", "4i", 0.2729, 0, 0.7354], ["O", "8j", 0.2179, 0.3573, 0.7432]], "relaxed_in": "r²SCAN", "starting_structure": "a calculated one from the Alexandria database"}, "ground_state": {"method": "r²SCAN", "program": "our DFT code", "energy_above_hull_meV_per_atom": 42, "magnetic_order": "ferromagnetic", "kind_of_order_is_decided_in_this_method": false}, "notes_on_the_results": {"notes": ["The remaining notes are on the crystal's structure and ground state.", "The magnetic order is undecided, since the lowest states are too close to rank with confidence.", "The ground state's Fermi level lies about 0.4 eV below a gap of about 2.4 eV, with 1 hole between them for every 12 atoms.", "Spin–orbit coupling takes the ground state's density of states at the Fermi level from 0.35 to 0.51 per eV per atom. So large a change may come from a sharp peak, and is then unreliable.", "Spin–orbit coupling takes the ground state's largest spin moment from 0.31 to 0.17 μB."]}, "run_times": {"this_property": ["Our DFT code, r²SCAN single point with Bader charges (12 atoms, 810 k-points, spin-polarised): 62 s on 16 vCPUs (Intel Xeon)."]}}